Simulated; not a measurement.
{"formula": "Sc3Ta2NbC6", "space_group": "C2/m", "property": "plasma frequency and Fermi velocity", "method": {"name": "r²SCAN", "program": "The DFT code and BoltzTraP2 26.3.1", "known_error": "In our tests on 28 metals, its plasma frequencies missed the measured ones by 13% in the median and were mostly too high, most of all in the magnets Fe and FeSn, at 1.7 and 2.6 times the measured."}, "notes": ["BoltzTraP2 interpolated the bands from 1233 irreducible k-points. The sums over the Fermi surface are at 300 K, without spin–orbit coupling. The plasma frequency is Drude's, unscreened. All electrons are taken to have one mean free path λ, which isn't calculated. Correlations that make electrons heavier are left out."], "structure": {"cell": {"a": 5.536, "b": 9.59, "c": 5.612, "beta": 109.24}, "sites": [["Sc", "2a", 0, 0, 0], ["Sc", "4g", 0, 0.3337, 0], ["Ta", "4h", 0, 0.1667, 0.5], ["Nb", "2d", 0, 0.5, 0.5], ["C", "4i", 0.2435, 0, 0.7345], ["C", "8j", 0.2455, 0.3327, 0.7344]], "relaxed_in": "r²SCAN", "starting_structure": "a calculated one from the Alexandria database"}, "values": {"plasma_frequency_eV": 3.57, "rms_fermi_velocity_1e5_m_per_s": 6.77, "resistivity_times_mean_free_path_1e-16_ohm_m2": 26.8, "lowest_plasma_frequency_eV": 3.4, "highest_plasma_frequency_eV": 3.68, "resistivity_times_mean_free_path_along_best_axis_1e-16_ohm_m2": 25.5, "resistivity_times_mean_free_path_along_worst_axis_1e-16_ohm_m2": 29.1}, "ground_state": {"method": "r²SCAN", "program": "dft", "energy_above_hull_meV_per_atom": 1, "magnetic_order": "none"}, "notes_on_the_results": {"notes": ["The plasma frequency is 3.68 eV at 7° from a, 3.63 along b and 3.40 at 7° from the normal to the ab plane, with a root mean square of 3.57. On their own k-mesh, these sums have 0.12 states per eV and atom at the Fermi level.", "The resistivity times λ is 25.5 × 10⁻¹⁶ Ω m² at 6° from a, 26.2 along b and 29.1 at 6° from the normal to the ab plane, with a harmonic mean of 26.8."]}, "run_times": {"this_property": ["r²SCAN single point with band energies, 5 runs (12 atoms, 288 k-points): from 13 s (bands at 159 k-points) to 22 s (bands at 1,233 k-points) on 16 vCPUs (AMD EPYC), summing to 79 s.", "BoltzTraP2, band interpolation and Boltzmann transport, 3 runs (12 atoms, 6 bands): from 6 s (159 irreducible k-points) to 15 s (1,233 irreducible k-points) on 4 vCPUs (Intel Xeon), summing to 29 s.", "Together these used 23 vCPU-minutes."]}}